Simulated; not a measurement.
{"formula": "V6NiIr5", "space_group": "P2/m", "property": "Bader charges", "method": {"name": "r²SCAN, with Bader's analysis of the density", "program": "our DFT code", "known_error": "In our tests on over 100 crystals, our DFT code's and VASP's mean charges of an element differed by 0.01 e in the median, and by about 0.3 e at most, in perchlorates, where our DFT code's match a calculation with all the electrons."}, "notes": ["Sites are numbered by element in the order of the structure's list, and are given only where an element's atoms differ by 0.05 e or more.", "A Bader charge is not an oxidation state: in a salt it's usually smaller, and in an alloy it also counts how the atoms share the space.", "Our own script averages the atoms' charges, and gives any maximum of the density on a bond between two like atoms of a non-metal or metalloid to those atoms.", "Electrons between the atoms, as in an electride, count as an atom's unless the density has a maximum there.", "The values leave out spin–orbit coupling.", "The remaining notes are on the crystal's structure and ground state.", "r²SCAN can give a metal moments that are too large, or that the real one lacks, and can choose the wrong order."], "values": {"mean_charges_e": {"V": 1.14, "Ni": -0.46, "Ir": -1.28}, "charges_of_unlike_sites_e": {"Ir1": -1.36, "Ir2": -1.34, "Ir3": -1.18}, "mean_basin_volumes_Å3": {"V": 9.3, "Ni": 12.7, "Ir": 18.5}}, "structure": {"cell": {"a": 4.534, "b": 5.456, "c": 6.523, "beta": 92.81}, "sites": [["V", "2i", 0, 0.2473, 0], ["V", "4o", 0.3393, 0.2474, 0.6658], ["Ni", "1d", 0.5, 0, 0], ["Ir", "1e", 0.5, 0.5, 0], ["Ir", "2m", 0.1645, 0, 0.3252], ["Ir", "2n", 0.1674, 0.5, 0.3339]], "relaxed_in": "r²SCAN", "starting_structure": "a calculated one from the Alexandria database"}, "ground_state": {"method": "r²SCAN", "program": "our DFT code", "energy_above_hull_meV_per_atom": 54, "magnetic_order": "antiferromagnetic"}, "run_times": {"this_property": ["Our DFT code, r²SCAN single point with Bader charges (24 atoms, 288 k-points, spin-polarised): 2.1 min on 16 vCPUs (AMD EPYC)."]}}